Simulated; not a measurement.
{"formula": "C18H22CuN4O8S2", "space_group": "P-1", "property": "refractive index and optical absorption", "method": {"name": "r²SCAN+rVV10 by independent particles, moved to HSE06's gap, without excitons, local fields, phonons or spin–orbit coupling", "program": "dft", "known_error": "We have no test on magnets, and in our tests on 54 other crystals with direct gaps over 1.2 eV, it missed the refractive index measured below the gap by 3% on average."}, "notes": ["The onsets share the error of HSE06's gap. In our tests on nine magnetic oxides of copper, HSE06's gap was always wider than the measured one, by 1.4 eV on average.", "Coordinates of k are in the reciprocal axes of the conventional cell.", "The remaining notes are on the crystal's structure and ground state.", "Without a U, the gap in r²SCAN+rVV10 of a compound with moments on an open d shell can be several times too narrow.", "r²SCAN+rVV10 can choose the wrong magnetic order, or give one to a crystal that really has none."], "caution": "Some of these results are doubtful; see the notes after them.", "structure": {"cell": {"a": 5.924, "b": 8.17, "c": 10.796, "alpha": 78.43, "beta": 79.16, "gamma": 73.63}, "sites": [["N", "2i", 0.0784, 0.0991, 0.1359], ["N", "2i", 0.2399, 0.772, 0.0343], ["H", "2i", -0.0032, 0.0422, 0.2188], ["H", "2i", 0.0374, 0.6541, 0.8018], ["H", "2i", 0.0392, 0.8693, 0.6013], ["H", "2i", 0.088, 0.344, 0.0361], ["H", "2i", 0.1676, 0.7049, 0.1151], ["H", "2i", 0.2563, 0.0681, 0.1403], ["H", "2i", 0.3503, 0.5443, 0.9458], ["H", "2i", 0.3937, 0.7922, 0.0501], ["H", "2i", 0.3862, 0.7385, 0.8458], ["H", "2i", 0.3807, 0.9555, 0.4595], ["H", "2i", 0.5036, 0.5123, 0.2748], ["Cu", "1a", 0, 0, 0], ["C", "2i", 0.0263, 0.713, 0.8854], ["C", "2i", 0.0748, 0.6477, 0.5155], ["C", "2i", 0.1424, 0.3908, 0.4056], ["C", "2i", 0.1423, 0.7921, 0.5298], ["C", "2i", 0.2071, 0.546, 0.4233], ["C", "2i", 0.2697, 0.683, 0.9238], ["C", "2i", 0.3324, 0.8407, 0.4503], ["C", "2i", 0.4006, 0.5929, 0.3446], ["C", "2i", 0.4591, 0.7412, 0.3567], ["O", "2i", 0.13, 0.3542, 0.7777], ["O", "2i", 0.2176, 0.0911, 0.6817], ["O", "2i", 0.266, 0.2963, 0.3304], ["O", "2i", 0.4043, 0.0928, 0.8645], ["S", "2i", 0.3026, 0.1942, 0.7494]], "relaxed_in": "r²SCAN+rVV10", "starting_structure": "a measured one from the Crystallography Open Database"}, "values": {"refractive_index_at_long_wavelengths": 1.77, "electronic_permittivity": 3.14, "refractive_index_at_589_nm": 1.82, "refractive_index_at_589_nm_by_polarisation": {"at 46° from c": 1.61, "at 29° from b": 1.9, "at 37° from a": 1.92}, "birefringence_at_long_wavelengths": 0.273, "birefringence_at_589_nm": 0.314, "abbe_number": null, "onset_of_direct_absorption_at_1_per_μm_eV": 3.7, "onset_above_band_gap_eV": 1.21, "onset_of_direct_absorption_at_10_per_μm_eV": 4.48, "direct_absorption_at_589_nm_per_μm": 0, "efficiency_of_an_ideal_solar_cell_0.5_μm_thick_by_direct_absorption_percent": 1.5}, "ground_state": {"method": "r²SCAN+rVV10", "program": "dft", "energy_above_hull_meV_per_atom": 191, "magnetic_order": "ferromagnetic", "kind_of_order_is_decided_in_this_method": false}, "notes_on_the_results": {"notes": ["Every transition is moved up by 1.49 eV, which makes the least direct gap 2.64 eV, as in HSE06. The band gap in HSE06 is 2.50 eV, and without phonons nothing is absorbed between the two.", "The transition across r²SCAN+rVV10's least direct gap, at a point near k = (0.46, 0.07, 0.5), is forbidden or nearly so: its Kane energy 2|p|²/m is under 0.01 eV. The first transition at that point whose mean Kane energy is 1 eV or more lies 1.91 eV higher.", "Direct absorption that is under 1 per μm, but can still matter in a thick piece, begins at the least direct gap of 2.64 eV.", "Some polarisation reaches 1 per μm at 3.65 eV, and at 4.23 eV all of them do, a spread of 0.58 eV. The first polarisation lies at 46° from c and the last at 33° from b, 62° apart. In between, the strongest absorption falls back to 0.90 per μm, at 4.05 eV.", "Up to 10 eV, the mean ε₂, smoothed by 0.1 eV, has peaks of 3.6 at 4.8 eV, 3.7 at 5.5 eV, 2.5 at 6.7 eV and 1.3 at 8.9 eV.", "The mean index rises by 0.0400 from 656 to 486 nm, for an Abbe number of 20.4, which doesn't count, since the crystal absorbs at or near those wavelengths.", "Sunlight (AM1.5G) offers 6.3 mA/cm² above the band gap of 2.50 eV, of which a film 500 nm thick on a mirror, with no reflection at its front, absorbs 0.8 by direct transitions. With only the radiative loss of a perfect absorber with that gap, a film's efficiency would be 1.5%. That is as uncertain as the absorption near the edge.", "The shift exceeds the gap that it corrects, so the strength of the absorption near the edge is uncertain. Where that absorption is strong, the index is uncertain too, even at long wavelengths. In a magnet one shift for all transitions is crude, and those within an ion's own shell, which colour many such crystals, are missing. Local fields, which are strong in a molecule or a molecular ion, would lower the index most along its bonds, and can halve the birefringence, though they hardly changed a carbonate's.", "The remaining notes are on the crystal's structure and ground state.", "Its volume ends 6% smaller than in the measured structure from which it began. The calculation leaves out thermal and zero-point expansion.", "The magnetic order is undecided, since the lowest states are too close to rank with confidence.", "The gap depends on the order: in r²SCAN+rVV10 and on the same k-points, another state, with opposed spins and no net moment, has a gap that is 0.06 eV wider."]}, "run_times": {"this_property": ["HSE06 single point with band energies (55 atoms, 18 k-points, bands at 7 k-points, spin-polarised): 2.5 min on 16 vCPUs (Intel Xeon).", "r²SCAN+rVV10 single point with independent-particle optics (55 atoms, 96 k-points, 48-point k-mesh for the optics, 221 bands, k·p interpolation between the k-points, spin-polarised): 3.0 min on 16 vCPUs (Intel Xeon).", "r²SCAN+rVV10 single point with independent-particle optics (55 atoms, 96 k-points, 1 k-point for the optics, 65 empty bands, spin-polarised): 4.1 min on 16 vCPUs (Intel Xeon).", "Together these used 2.6 vCPU-hours."]}}